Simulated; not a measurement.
{"material": "Ca₃Au on Si(111)", "family": "metallic compounds on silicon and germanium", "design": {"semiconductor": "Si", "face": "(111)", "contact": "Ca3Au"}, "name": "Ca₃Au on Si(111)", "semiconductor": "Si", "semiconductor_face": "(111)", "contact": "Ca3Au", "contact_structure": "relaxed from COD 1510066", "contact_space_group": "Pnma", "spin": "none, so any magnetic order is left out", "terminating_element": null, "segregated_element": null, "method": "Periodic cells of alternating semiconductor and contact, each with two interfaces and its own orientation of the contact, which takes the strain. The learned potential PET-MAD chose each cell's endings and arrangement. Our DFT code then relaxed all but the semiconductor's middle in r²SCAN (PAW, 480 eV). A barrier joins r²SCAN's Fermi level to the bulk's HSE06 band edges through the electrostatic potential in that middle, with spin–orbit coupling in the valence edge. It and the interface energy are means of the cell's two interfaces. The interface energy is against the bulk semiconductor and the strained contact, whose strain energy is the learned potential's, at the chemical potentials given, which are in the middle of any range that is left free, and against the pure element for any added atoms. That with no reservoir has each cell at the potentials that favour it least, of those that the two crystals allow. A relaxation has settled once its forces are under 0.12 eV/Å and the next step promises under 0.03 eV, or once they are under 0.35 eV/Å and two steps have gained under 0.03 eV.", "check_against_measurements": {"summary": "This method failed its comparison with measurements on such contacts. Against published barriers of 12 compound contacts on Si and Ge, half of them sputtered nitrides and most with one reading, it was 0.30 eV off (root mean square). The difference between two contacts was 0.36 eV off, which is worse than the 0.26 eV of predicting none, and had the right sign in only 7 of 18 pairs that differ by 0.2 eV or more. Three of the nitrides, including the worst miss, had an amorphous layer at the interface, which the calculation lacks, but it fails without them too. SiGe and interface energies are unchecked. So these values are this method's, and aren't known to be a real contact's.", "properties": {}}, "notes": ["every interface is clean and at 0 K; the search lets the outer 3 to 4 Å of each crystal mix, which for a reactive metal can take up most or all of the contact, as that may be only 11 Å thick", "the search is short and can miss the lowest arrangement, and the barriers have no image lowering or band bending", "the k-mesh is shifted to leave out the zone's centre, so states at a band's very edge aren't sampled; a negative barrier means that the Fermi level lies in the band, and its size is rough", "VASP supplied the band edges' small steps from the k-mesh to the true extrema, and the spin–orbit shift"], "caution": "Some of these results are doubtful; see the notes after them.", "electron_barrier_eV": 0.28, "hole_barrier_eV": 0.84, "hse06_band_gap_eV": 1.12, "interface_energy_J_per_m2": -0.28, "interface_energy_with_no_reservoir_J_per_m2": -0.13, "values_are": "means over the cells", "cells_without_a_result": 0, "barrier_standard_error_eV": 0.14, "barrier_standard_error_is": "from the 0.14 eV by which such a contact's cells usually scatter", "chemical_potentials_against_the_elements_eV": {"Si": 0.0, "Ca": -0.33, "Au": -1.0}, "cells": [{"contact_face": "(010)", "contact_strains_percent": [-1.1, -2.5], "area_angstrom2": 51.3, "formula": "Au9Ca24Si64", "electron_barrier_eV": 0.28, "hole_barrier_eV": 0.84, "interface_energy_J_per_m2": -0.28, "rough_electron_barriers_at_the_semiconductors_upper_and_lower_faces_from_the_field_in_its_middle_eV": [0.15, 0.41], "k_mesh": [4, 4, 1], "largest_force_eV_per_angstrom": 0.042, "relaxation_settled": true, "thickest_mixed_layer_angstrom": 0.0, "contact_atoms": 33, "contact_atoms_over_3.6_angstrom_from_the_semiconductors": 25, "structure_from_the_learned_potential": {"lattice_angstrom": [[0.0, 6.662, 0.0], [-7.693, 0.0, 0.0], [1.022, 2.225, 44.765]], "species": ["Au", "Au", "Au", "Ca", "Ca", "Ca", "Ca", "Si", "Si", "Si", "Si", "Si", "Si", "Si", "Si", "Si", "Si", "Si", "Si", "Si", "Si", "Si", "Si", "Si", "Si", "Si", "Si", "Si", "Si", "Si", "Si", "Si", "Si", "Si", "Si", "Si", "Si", "Si", "Si", "Si", "Si", "Si", "Si", "Si", "Si", "Si", "Si", "Si", "Si", "Si", "Si", "Si", "Si", "Si", "Si", "Si", "Si", "Si", "Si", "Si", "Si", "Si", "Si", "Si", "Si", "Si", "Si", "Si", "Si", "Si", "Si", "Ca", "Ca", "Ca", "Ca", "Au", "Au", "Ca", "Ca", "Ca", "Ca", "Au", "Ca", "Au", "Ca", "Ca", "Ca", "Ca", "Ca", "Au", "Ca", "Au", "Ca", "Ca", "Ca", "Ca", "Ca"], "cartesian_positions_angstrom": [[-5.358, 1.332, -16.093], [-1.474, 5.376, -16.041], [-6.205, 5.242, -15.574], [-3.818, 6.598, -13.878], [-0.042, 0.07, -13.662], [-1.915, 3.409, -13.635], [-5.756, 3.205, -13.591], [-5.758, 5.557, -11.522], [-3.82, 2.203, -11.507], [-1.926, 5.566, -11.493], [-7.695, 2.228, -11.475], [-3.844, 6.662, -10.607], [-5.749, 3.336, -10.591], [-7.683, 6.66, -10.592], [-1.92, 3.343, -10.583], [-3.843, 6.663, -8.25], [-5.757, 3.332, -8.241], [-7.684, 6.66, -8.239], [-1.921, 3.334, -8.234], [-1.92, 1.109, -7.467], [-5.761, 1.111, -7.463], [-7.684, 4.438, -7.463], [-3.841, 4.447, -7.459], [-5.77, 1.11, -5.104], [0.0, 4.442, -5.104], [-1.923, 1.11, -5.104], [-3.846, 4.442, -5.104], [-3.846, 2.221, -4.318], [-5.77, 5.552, -4.318], [0.0, 2.221, -4.318], [-1.923, 5.552, -4.318], [-3.846, 2.221, -1.963], [-5.77, 5.552, -1.963], [0.0, 2.221, -1.963], [-1.923, 5.552, -1.963], [-1.923, 3.331, -1.178], [-3.846, 6.662, -1.178], [-5.77, 3.331, -1.178], [0.0, 6.662, -1.178], [-1.923, 3.331, 1.178], [-3.846, 6.662, 1.178], [-5.77, 3.331, 1.178], [0.0, 6.662, 1.178], [0.0, 4.442, 1.963], [-1.923, 1.11, 1.963], [-3.846, 4.442, 1.963], [-5.77, 1.11, 1.963], [0.0, 4.442, 4.318], [-1.923, 1.11, 4.318], [-3.846, 4.442, 4.318], [-5.77, 1.11, 4.318], [-5.77, 5.552, 5.104], [0.0, 2.221, 5.104], [-1.923, 5.552, 5.104], [-3.846, 2.221, 5.104], [-1.929, 5.546, 7.461], [-5.78, 5.542, 7.459], [-7.699, 2.226, 7.469], [-3.85, 2.226, 7.467], [-7.701, 6.664, 8.216], [-3.857, 6.661, 8.203], [-1.929, 3.332, 8.256], [-5.774, 3.326, 8.252], [-0.016, -0.001, 10.568], [-3.871, 6.65, 10.548], [-5.777, 3.325, 10.618], [-1.928, 3.347, 10.63], [-1.959, 1.075, 11.408], [-7.684, 4.472, 11.474], [-5.78, 1.071, 11.437], [-3.866, 4.475, 11.474], [-0.054, 2.136, 13.388], [-3.86, 2.232, 13.394], [-1.918, 5.549, 13.654], [-5.741, 5.605, 13.723], [0.172, 4.169, 15.447], [-0.551, 0.307, 15.935], [-5.846, 1.908, 16.638], [-1.981, 2.797, 16.716], [-6.928, 5.26, 18.049], [-3.042, 6.147, 17.754], [-1.51, 4.374, 19.814], [-0.293, 1.658, 19.785], [-5.282, 0.36, 19.812], [-4.159, 3.098, 19.843], [-3.05, 6.248, 21.64], [-6.936, 5.164, 21.691], [-5.758, 1.804, 22.936], [-1.894, 2.888, 22.995], [-3.489, 1.001, 24.774], [-4.649, 4.912, 24.815], [0.33, 3.674, 24.824], [-0.826, -0.268, 24.878], [-5.814, 1.812, 26.591], [-1.955, 2.776, 26.838], [-6.778, 5.05, 27.958], [-2.956, 6.145, 27.921]]}, "structure_relaxed_in_r2scan": {"lattice_angstrom": [[0.0, 6.662, 0.0], [-7.693, 0.0, 0.0], [1.017, 2.249, 44.781]], "species": ["Au", "Au", "Au", "Ca", "Ca", "Ca", "Ca", "Si", "Si", "Si", "Si", "Si", "Si", "Si", "Si", "Si", "Si", "Si", "Si", "Si", "Si", "Si", "Si", "Si", "Si", "Si", "Si", "Si", "Si", "Si", "Si", "Si", "Si", "Si", "Si", "Si", "Si", "Si", "Si", "Si", "Si", "Si", "Si", "Si", "Si", "Si", "Si", "Si", "Si", "Si", "Si", "Si", "Si", "Si", "Si", "Si", "Si", "Si", "Si", "Si", "Si", "Si", "Si", "Si", "Si", "Si", "Si", "Si", "Si", "Si", "Si", "Ca", "Ca", "Ca", "Ca", "Au", "Au", "Ca", "Ca", "Ca", "Ca", "Au", "Ca", "Au", "Ca", "Ca", "Ca", "Ca", "Ca", "Au", "Ca", "Au", "Ca", "Ca", "Ca", "Ca", "Ca"], "cartesian_positions_angstrom": [[-5.377, 1.335, -16.15], [-1.494, 5.367, -16.051], [-6.209, 5.235, -15.52], [-3.829, 6.588, -13.942], [-0.088, 0.056, -13.67], [-1.908, 3.436, -13.64], [-5.726, 3.158, -13.603], [-5.764, 5.552, -11.519], [-3.811, 2.201, -11.486], [-1.923, 5.564, -11.47], [-7.689, 2.228, -11.453], [-3.85, 6.652, -10.613], [-5.744, 3.334, -10.593], [-7.68, 6.654, -10.588], [-1.916, 3.34, -10.577], [-3.846, 6.66, -8.258], [-5.762, 3.328, -8.245], [-7.687, 6.663, -8.239], [-1.92, 3.33, -8.234], [-1.924, 1.103, -7.464], [-5.763, 1.105, -7.462], [-7.686, 4.438, -7.463], [-3.843, 4.443, -7.461], [-5.77, 1.11, -5.104], [0.0, 4.442, -5.104], [-1.923, 1.11, -5.104], [-3.846, 4.442, -5.104], [-3.846, 2.221, -4.318], [-5.77, 5.552, -4.318], [0.0, 2.221, -4.318], [-1.923, 5.552, -4.318], [-3.846, 2.221, -1.963], [-5.77, 5.552, -1.963], [0.0, 2.221, -1.963], [-1.923, 5.552, -1.963], [-1.923, 3.331, -1.178], [-3.846, 6.662, -1.178], [-5.77, 3.331, -1.178], [0.0, 6.662, -1.178], [-1.923, 3.331, 1.178], [-3.846, 6.662, 1.178], [-5.77, 3.331, 1.178], [0.0, 6.662, 1.178], [0.0, 4.442, 1.963], [-1.923, 1.11, 1.963], [-3.846, 4.442, 1.963], [-5.77, 1.11, 1.963], [0.0, 4.442, 4.318], [-1.923, 1.11, 4.318], [-3.846, 4.442, 4.318], [-5.77, 1.11, 4.318], [-5.77, 5.552, 5.104], [0.0, 2.221, 5.104], [-1.923, 5.552, 5.104], [-3.846, 2.221, 5.104], [-1.926, 5.55, 7.459], [-5.776, 5.549, 7.456], [-7.694, 2.231, 7.468], [-3.846, 2.231, 7.463], [-7.697, 6.665, 8.229], [-3.854, 6.663, 8.216], [-1.925, 3.333, 8.266], [-5.767, 3.333, 8.26], [-0.003, -0.01, 10.582], [-3.858, 6.656, 10.564], [-5.764, 3.341, 10.628], [-1.913, 3.343, 10.634], [-1.941, 1.076, 11.412], [-7.676, 4.462, 11.491], [-5.77, 1.088, 11.424], [-3.842, 4.475, 11.482], [-0.055, 2.1, 13.441], [-3.85, 2.232, 13.42], [-1.904, 5.579, 13.716], [-5.675, 5.622, 13.76], [0.197, 4.2, 15.402], [-0.616, 0.327, 16.06], [-5.862, 1.915, 16.63], [-1.986, 2.843, 16.737], [-6.933, 5.264, 18.016], [-3.079, 6.177, 17.692], [-1.514, 4.329, 19.789], [-0.32, 1.611, 19.756], [-5.315, 0.363, 19.841], [-4.163, 3.075, 19.846], [-3.058, 6.228, 21.615], [-6.928, 5.106, 21.678], [-5.755, 1.751, 22.95], [-1.905, 2.892, 23.011], [-3.5, 0.983, 24.808], [-4.635, 4.875, 24.849], [0.346, 3.686, 24.792], [-0.833, -0.266, 24.856], [-5.828, 1.824, 26.637], [-1.959, 2.789, 26.87], [-6.797, 5.072, 27.947], [-2.971, 6.175, 27.913]]}}], "notes_on_the_results": {"notes": ["a negative interface energy may mean that the two crystals gain by reacting, or may come from where a free chemical potential was put in its range. The barrier is that of the arrangements found, and another search could give a different one", "the search could add or remove atoms at the chemical potentials given, as if from a reservoir, and the interface energy includes what that gained; had the two crystals been their only source, with pure elements left over, the same cells would give −0.13 J/m², or less if those elements reacted in turn"]}, "run_times": ["structure search with the learned potential PET-MAD (97 atoms): 323 s on 16 vCPUs (Intel Xeon).", "r²SCAN relaxation in our DFT code (97 atoms): 48 s on 16 vCPUs (AMD EPYC).", "r²SCAN single point in our DFT code (97 atoms): 305 s on 16 vCPUs (Intel Xeon)."]}